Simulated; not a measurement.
{"series": "Exchange of hydroxide, oxide or water for L, with a charge of 0, to give Ru(VI) with 2 × L, at a net charge of 0", "what_changes": "the ligand L", "about": "These values are gathered from the members' own records, and the series may have further members that aren't given here. A pair of members is compared in the methods that have both. The methods disagree on it if two put it in opposite orders, each by more than any stated margin, and it's otherwise too close to tell if one is within that margin. Signs are counted likewise. A percentage is null where the mean size is within the margin. Agreement between methods doesn't show that they're right.", "quantities": [{"quantity": "log₁₀ K of exchange, with 12 outer waters", "methods_and_checks": ["Single points in def2-TZVPD and SMD water, with any CCSD(T) in a local approximation (DLPNO) and near its basis limit, on B3LYP-D4's structures and vibrations of the lowest forms that a learned potential proposed, at 25 °C. Any CCSD(T) has ωB97M-V's outer waters. All methods share their arrangements, which scatter by about 6 kJ/mol a solute, so small differences between members may be chance. We found too few measured constants of this sort to check it. As a rough guide, this is the check of our binding constants. Against 553 binding constants that were measured, or follow from measured constants, ωB97M-V's values with 12 outer waters were 2.5 powers of ten off on average (50% of their mean size), with a mean error of +1.8."], "members": [{"member": "fluoride, as HF", "note": "[RuO₂F(OH)(H₂O)] + HF ⇌ [RuO₂F₂(H₂O)₂].", "ωB97M-V": -0.7, "PBE0-D3(BJ)": -4.0, "r²SCAN-D4": -1.6}, {"member": "peroxide, as H₂O₂", "note": "[RuO(O₂)(OH)₂(H₂O)] + H₂O₂ ⇌ [RuO(HO₂)(O₂)(OH)(H₂O)₂]. For a cluster of [RuO(O₂)(OH)₂(H₂O)]: Its O₂ has a spin population of 1.0 in ωB97M-V, and so is largely a radical. The centre's oxidation state is only formal. For a cluster of [RuO(HO₂)(O₂)(OH)(H₂O)₂]: Its O₂ has a spin population of 1.0 in ωB97M-V, and so is largely a radical. The centre's oxidation state is only formal. Its record lists a doubt.", "ωB97M-V": 1.6, "PBE0-D3(BJ)": 0.9, "r²SCAN-D4": 3.4}], "agreement": {"margin": 0.5, "all methods": {"on_each_member's_sign": {"agree": 2, "disagree": 0}, "on_each_pair's_order": {"agree": 1, "disagree": 0}}, "PBE0-D3(BJ) against ωB97M-V": {"on_each_member's_sign": {"agree": 2, "disagree": 0}, "on_each_pair's_order": {"agree": 1, "disagree": 0}, "mean_difference": -2.0, "mean_absolute_difference_as_percent_of_the_mean_size": 173.9, "mean_absolute_difference_in_changes_between_members_as_percent_of_their_mean_size": 113.0}, "r²SCAN-D4 against ωB97M-V": {"on_each_member's_sign": {"agree": 2, "disagree": 0}, "on_each_pair's_order": {"agree": 1, "disagree": 0}, "mean_difference": 0.45, "mean_absolute_difference_as_percent_of_the_mean_size": 117.4, "mean_absolute_difference_in_changes_between_members_as_percent_of_their_mean_size": 117.4}}}, {"quantity": "log₁₀ K of exchange, with no outer waters", "methods_and_checks": ["Single points in def2-TZVPD and SMD water, with any CCSD(T) in a local approximation (DLPNO) and near its basis limit, on B3LYP-D4's structures and vibrations of the lowest forms that a learned potential proposed, at 25 °C. Each species' form was chosen by ωB97M-V, allowing for outer waters, and so needn't be its lowest without them, or in another method. We found too few measured constants of this sort to check it. As a rough guide, this is the check of our binding constants. Against 553 binding constants that were measured, or follow from measured constants, ωB97M-V's values with no outer waters were 9.3 powers of ten off on average (185% of their mean size), with a mean error of +9.3."], "members": [{"member": "fluoride, as HF", "note": "[RuO₂F(OH)(H₂O)] + HF ⇌ [RuO₂F₂(H₂O)] + H₂O.", "ωB97M-V": -0.5, "PBE0-D3(BJ)": -0.9, "r²SCAN-D4": -0.2, "LC-ωPBE-D3(BJ)": 0.1}, {"member": "peroxide, as H₂O₂", "note": "[RuO(O₂)(OH)₂(H₂O)] + H₂O₂ ⇌ [RuO(HO₂)(O₂)(OH)(H₂O)] + H₂O. For [RuO(O₂)(OH)₂(H₂O)]: Its O₂ has a spin population of 1.0 in ωB97M-V, and so is largely a radical. The centre's oxidation state is only formal. For [RuO(HO₂)(O₂)(OH)(H₂O)]: Its O₂ has a spin population of 1.0 in ωB97M-V, and so is largely a radical. The centre's oxidation state is only formal. Its record lists a doubt.", "ωB97M-V": 3.5, "PBE0-D3(BJ)": 4.8, "r²SCAN-D4": 7.5, "LC-ωPBE-D3(BJ)": 3.3}], "agreement": {"margin": 0.5, "all methods": {"on_each_member's_sign": {"agree": 1, "disagree": 0, "too_close_to_tell": 1}, "on_each_pair's_order": {"agree": 1, "disagree": 0}}, "PBE0-D3(BJ) against ωB97M-V": {"on_each_member's_sign": {"agree": 1, "disagree": 0, "too_close_to_tell": 1}, "on_each_pair's_order": {"agree": 1, "disagree": 0}, "mean_difference": 0.45, "mean_absolute_difference_as_percent_of_the_mean_size": 42.5, "mean_absolute_difference_in_changes_between_members_as_percent_of_their_mean_size": 42.5}, "r²SCAN-D4 against ωB97M-V": {"on_each_member's_sign": {"agree": 1, "disagree": 0, "too_close_to_tell": 1}, "on_each_pair's_order": {"agree": 1, "disagree": 0}, "mean_difference": 2.15, "mean_absolute_difference_as_percent_of_the_mean_size": 107.5, "mean_absolute_difference_in_changes_between_members_as_percent_of_their_mean_size": 92.5}, "LC-ωPBE-D3(BJ) against ωB97M-V": {"on_each_member's_sign": {"agree": 1, "disagree": 0, "too_close_to_tell": 1}, "on_each_pair's_order": {"agree": 1, "disagree": 0}, "mean_difference": 0.2, "mean_absolute_difference_as_percent_of_the_mean_size": 20.0, "mean_absolute_difference_in_changes_between_members_as_percent_of_their_mean_size": 20.0}}}, {"quantity": "the product's shortest bond from the centre to that ligand, in Å", "methods_and_checks": ["B3LYP-D4 in C-PCM water, with no outer waters. Each species' form was chosen by ωB97M-V, allowing for outer waters, and so needn't be its lowest without them, or in another method."], "members": [{"member": "fluoride, as HF", "note": "In [RuO₂F₂(H₂O)].", "B3LYP-D4": 1.877}, {"member": "peroxide, as H₂O₂", "note": "In [RuO(HO₂)(O₂)(OH)(H₂O)]. For [RuO(HO₂)(O₂)(OH)(H₂O)]: Its O₂ has a spin population of 1.0 in ωB97M-V, and so is largely a radical. The centre's oxidation state is only formal.", "B3LYP-D4": 1.866}]}]}